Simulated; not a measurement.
{"material": "amorphous SiO₂/largely crystalline HfO₂ with an oxide layer of 75% Dy and 25% Ti", "family": "dipole layers between amorphous silica and largely crystalline hafnia", "design": {"dopant": "Dy", "codopant": "Ti", "share": 25}, "added_cations_1e14_per_cm2": {"Dy": 5.44, "Ti": 1.81}, "method": "Learned potentials made this structure. NEP89 quenched the two films, and PET-MAD relaxed them, and then, with every mass set to 25 u, melted the middle of the stack at 5000 K, held it at 3200 K for 4.5 ps, cooled it to 1400 K in 9 ps and then to 100 K, and relaxed it. r²SCAN in our DFT code at 500 eV (PAW, Γ point, dipole correction) then relaxed it for up to 12 steps, towards 0.12 eV/Å. Atoms tagged 0 stayed where the potentials put them, and those tagged 2 moved as one body. The undoped stacks' and crystalline oxides' values were calculated beforehand in our DFT code, with the same PAW files. A threshold shift is the vacuum step of a blank, which is the same stack with a layer of HfO₂, less this stack's. The learned potential is poor for open 4f shells, so it melted Y in place of Dy, and only the DFT relaxation tells the two apart. There Dy is trivalent, with its 4f electrons held in the core, so their levels are left out of the gap.", "check_against_measurements": "This method missed its check: for six elements, differences between mean shifts were 0.32 V off, where 0.25 was allowed and predicting no change gives 0.44. That supports a large change's direction, and not its size. The other quantities are unchecked. Measured with Dy alone, in other stacks: about −0.25 V from a 1 nm cap, of which an unknown share reached the interface (Van Elshocht et al., Journal of Vacuum Science and Technology B 27, 209, 2009). Measured with Ti alone, in other stacks: about +0.25 V for 1 nm of its oxide (Maeng et al., Applied Physics Letters 96, 082905, 2010).", "limits": "There is no silicon channel, gate metal or fixed charge, and the layer was put at the interface by hand. The potentials have no explicit long-range electrostatics. PET-MAD's energies favour large dipoles more than r²SCAN's do, so it probably exaggerates differences between layers. The slab's free faces can set its gap. The melt's height is fixed by an assumed volume for each oxide, which the added thickness mostly repeats.", "note": "This is one small glass. Its step scatters from glass to glass by 0.6 to 1.2 V, depending on the layer, so only the mean of many is a prediction. A state's shares are as our DFT code divides it among the atoms, and another division would give other shares.", "caution": "Some of these results are doubtful; see the notes after them.", "zero_of_the_shifts": "The blank only adds HfO₂ to HfO₂, which should shift nothing, yet its vacuum step lies 0.26 ± 0.05 V from that of the stack with no layer, for an unknown cause. So the zero of these shifts is unsure by about that much, and those from the blank were mostly more negative than the measured ones. This layer's mean shift is negative from the blank and positive from the stack with no layer, so the calculation doesn't show which way it moves a threshold.", "threshold_shift_of_all_cells_V": {"mean": -0.188, "standard_error": 0.069, "cells": 127, "mean_from_the_stack_with_no_layer": 0.077}, "r2SCAN": {"vacuum_step_hafnia_less_silica_eV": -2.685, "slab_gap_eV": 2.267, "highest_filled_state_shares": {"Si": 0.05, "O": 0.95, "Hf": 0.0, "Dy": 0.0, "Ti": 0.0}, "lowest_empty_state_shares": {"Si": 0.0, "O": 0.23, "Hf": 0.03, "Dy": 0.04, "Ti": 0.69}, "threshold_shift_V": 2.064, "largest_force_left_eV_per_angstrom": 0.688, "dopants": {"Dy": {"effective_coordination_number": 5.87, "oxygen_bond_angstrom": 2.286, "share_of_its_oxygens_on_Si": 0.43, "share_of_its_oxygens_on_Hf": 0.63}, "Ti": {"effective_coordination_number": 4.69, "oxygen_bond_angstrom": 1.878, "share_of_its_oxygens_on_Si": 0.5, "share_of_its_oxygens_on_Hf": 0.3}}, "Si_O_Si_bridges": 39, "oxygens_on_one_Si": 18, "O_O_bonds": 0}, "structure_from_the_learned_potentials": {"cell_angstrom": [10.5, 10.5, 30.0], "elements": "Si O O Si Si O O O O Si O O O Si O Si O Si O O O O Si O Si Si Si Si O O Si O O O Si Si Si Si O O O O Si O O O Si O O O O O O O O Si O O O O O O O O O Si O Si O Si O Si O O O Hf O O Hf O Hf Hf Hf O O Hf Hf O Hf O O O Hf O Hf O O O O O Hf Hf O O Hf O Hf O O O O O O Hf Hf O O Hf O O O O O Hf O Hf O O O Hf O Hf O O O Hf Hf O O Hf O O O O O Dy O O Dy O Ti Ti O Dy O Dy O O O O O Dy O Dy O", "tags": "011110101110101011011100011100110011010010000101001111111101111000100001212211212121211222211211112122212211112111122122121122222212211212112121111111111111111111111", "positions_angstrom": [[6.169, 8.598, 8.869], [0.156, 0.211, 12.255], [9.278, 2.982, 10.261], [9.551, 10.03, 11.292], [10.274, 3.409, 14.138], [3.147, 6.063, 7.11], [1.306, 6.002, 11.812], [7.966, 6.501, 6.366], [5.468, 8.065, 10.19], [7.804, 8.012, 12.529], [9.493, 3.254, 15.519], [3.481, 0.656, 8.529], [9.545, 3.178, 12.765], [1.668, 5.991, 7.8], [3.466, 4.926, 10.79], [1.436, 3.488, 6.5], [9.469, 0.618, 14.552], [0.415, 0.648, 13.805], [7.749, 8.847, 9.06], [7.433, 4.271, 11.876], [5.09, 1.172, 10.566], [8.051, 7.168, 11.142], [9.06, 3.06, 6.846], [9.16, 4.525, 7.49], [2.323, 1.757, 8.717], [8.393, 2.968, 11.658], [5.773, 5.915, 15.486], [2.569, 6.211, 10.741], [2.502, 4.258, 5.487], [5.231, 5.897, 5.71], [8.786, 7.819, 9.813], [3.466, 7.427, 11.526], [0.892, 1.212, 9.238], [1.892, 6.64, 9.279], [5.093, 7.383, 11.589], [6.342, 0.604, 16.059], [6.396, 6.218, 6.853], [2.986, 7.224, 15.39], [6.425, 4.864, 7.791], [9.197, 1.808, 7.88], [6.103, 8.28, 12.627], [5.918, 7.503, 7.709], [6.14, 3.351, 7.214], [2.119, 2.193, 7.164], [5.834, 2.175, 8.283], [2.771, 2.776, 9.812], [3.899, 4.96, 6.137], [6.404, 7.197, 16.193], [10.445, 3.09, 5.906], [4.702, 3.563, 6.464], [3.631, 8.644, 15.258], [1.551, 10.241, 14.437], [0.245, 4.999, 14.096], [9.989, 1.269, 17.313], [6.714, 5.475, 14.249], [6.249, 4.761, 12.843], [5.57, 5.912, 11.952], [9.102, 0.508, 10.124], [7.493, 2.953, 6.331], [5.362, 4.648, 16.45], [7.351, 6.137, 18.686], [10.008, 8.666, 10.506], [1.822, 6.894, 14.232], [9.209, 6.753, 8.697], [0.376, 6.528, 6.879], [5.028, 0.92, 8.948], [0.936, 2.227, 14.099], [9.854, 1.72, 9.362], [5.696, 10.062, 8.448], [9.309, 6.097, 7.249], [1.32, 4.409, 7.86], [1.602, 5.529, 13.308], [7.384, 10.172, 22.695], [9.23, 8.378, 16.788], [2.13, 2.436, 24.46], [5.634, 3.808, 22.985], [9.104, 6.359, 20.422], [0.472, 9.172, 18.968], [3.886, 6.391, 24.088], [2.116, 3.544, 20.937], [2.134, 3.806, 22.988], [3.836, 3.819, 15.114], [9.133, 9.058, 22.988], [5.182, 0.277, 17.144], [5.637, 5.246, 24.511], [7.612, 2.361, 20.345], [0.226, 7.736, 20.368], [7.383, 7.646, 22.504], [0.386, 6.393, 24.088], [0.381, 7.645, 22.503], [9.134, 7.687, 24.461], [5.658, 8.817, 20.821], [2.343, 9.941, 18.888], [5.636, 10.496, 24.511], [2.11, 5.24, 18.088], [9.371, 1.26, 20.171], [0.457, 3.735, 18.592], [9.216, 3.747, 20.835], [2.131, 7.686, 24.463], [7.663, 3.606, 18.795], [2.133, 9.057, 22.989], [7.386, 6.393, 24.087], [3.879, 7.645, 22.504], [7.247, 8.61, 18.685], [0.384, 1.143, 24.086], [0.384, 10.17, 22.697], [0.368, 2.569, 20.34], [5.696, 6.231, 20.596], [3.544, 3.436, 18.573], [2.176, 6.84, 16.745], [0.38, 2.394, 22.501], [2.245, 4.204, 16.322], [8.211, 9.581, 12.174], [9.208, 5.022, 18.872], [7.347, 7.412, 20.414], [9.134, 10.496, 24.511], [3.878, 2.394, 22.502], [3.508, 0.117, 14.879], [0.386, 4.922, 22.698], [2.135, 10.495, 24.512], [3.484, 2.01, 15.653], [5.631, 2.438, 24.457], [2.187, 8.498, 20.803], [4.057, 7.452, 20.411], [2.137, 5.245, 24.513], [3.884, 1.144, 24.086], [9.131, 2.438, 24.457], [3.884, 4.921, 22.698], [5.632, 7.687, 24.459], [9.134, 3.808, 22.985], [5.714, 0.033, 14.682], [7.385, 1.144, 24.084], [3.883, 10.17, 22.698], [2.368, 0.08, 17.085], [3.962, 8.63, 18.762], [5.634, 9.058, 22.987], [3.669, 2.412, 20.262], [7.38, 2.397, 22.501], [5.572, 3.231, 20.624], [5.567, 9.966, 18.921], [9.135, 5.246, 24.511], [6.972, 0.736, 19.464], [7.385, 4.923, 22.695], [1.741, 1.367, 19.438], [5.173, 3.64, 13.333], [9.012, 10.188, 18.569], [3.864, 0.896, 13.062], [8.66, 7.506, 13.778], [5.578, 4.704, 18.832], [4.205, 6.16, 14.959], [8.787, 1.551, 15.959], [7.855, 7.358, 17.285], [7.508, 1.712, 12.041], [5.989, 0.332, 12.438], [3.604, 5.954, 19.157], [1.599, 2.116, 17.095], [7.73, 10.492, 16.683], [2.666, 4.333, 13.481], [9.122, 5.874, 16.97], [9.038, 8.846, 20.823], [0.658, 6.238, 19.067], [10.116, 7.034, 15.292], [4.063, 0.506, 19.812], [3.685, 2.877, 11.626], [6.946, 2.095, 15.805]]}, "structure_after_r2SCAN": {"cell_angstrom": [10.5, 10.5, 30.0], "elements": "Si O O Si Si O O O O Si O O O Si O Si O Si O O O O Si O Si Si Si Si O O Si O O O Si Si Si Si O O O O Si O O O Si O O O O O O O O Si O O O O O O O O O Si O Si O Si O Si O O O Hf O O Hf O Hf Hf Hf O O Hf Hf O Hf O O O Hf O Hf O O O O O Hf Hf O O Hf O Hf O O O O O O Hf Hf O O Hf O O O O O Hf O Hf O O O Hf O Hf O O O Hf Hf O O Hf O O O O O Dy O O Dy O Ti Ti O Dy O Dy O O O O O Dy O Dy O", "tags": "011110101110101011011100011100110011010010000101001111111101111000100001212211212121211222211211112122212211112111122122121122222212211212112121111111111111111111111", "positions_angstrom": [[6.169, 8.598, 8.869], [0.333, 0.094, 12.033], [9.464, 2.96, 10.38], [9.611, 10.005, 11.172], [10.554, 3.532, 13.917], [3.147, 6.063, 7.11], [1.429, 6.039, 11.752], [7.966, 6.501, 6.366], [5.491, 8.146, 10.224], [7.88, 8.059, 12.517], [10.419, 3.117, 15.492], [3.481, 0.656, 8.529], [9.275, 3.54, 13.011], [1.668, 5.991, 7.8], [3.609, 4.992, 10.649], [1.436, 3.488, 6.5], [9.783, 0.784, 14.307], [0.67, 0.808, 13.444], [7.749, 8.847, 9.06], [7.385, 4.262, 11.572], [5.14, 1.231, 10.542], [8.09, 7.181, 11.152], [9.06, 3.06, 6.846], [9.16, 4.525, 7.49], [2.323, 1.757, 8.717], [8.462, 3.039, 11.686], [6.064, 6.083, 15.298], [2.673, 6.246, 10.671], [2.502, 4.258, 5.487], [5.231, 5.897, 5.71], [8.786, 7.813, 9.792], [3.522, 7.458, 11.537], [0.892, 1.212, 9.238], [1.892, 6.64, 9.279], [5.147, 7.435, 11.608], [6.69, 0.868, 15.89], [6.396, 6.218, 6.853], [3.278, 7.408, 15.261], [6.425, 4.864, 7.791], [9.197, 1.808, 7.88], [6.186, 8.316, 12.645], [5.918, 7.503, 7.709], [6.14, 3.351, 7.214], [2.119, 2.193, 7.164], [5.834, 2.175, 8.283], [2.764, 2.765, 9.829], [3.899, 4.96, 6.137], [6.707, 7.376, 15.976], [10.445, 3.09, 5.906], [4.702, 3.563, 6.464], [3.876, 8.841, 15.083], [1.813, 10.574, 14.264], [0.487, 5.125, 13.996], [10.28, 1.304, 17.23], [6.968, 5.569, 14.061], [6.396, 4.814, 12.708], [5.62, 5.965, 11.924], [9.069, 0.496, 10.06], [7.493, 2.953, 6.331], [5.67, 4.849, 16.307], [7.687, 6.345, 18.505], [10.045, 8.641, 10.409], [2.06, 7.042, 14.162], [9.209, 6.753, 8.697], [0.376, 6.528, 6.879], [5.028, 0.92, 8.948], [1.09, 2.42, 13.25], [9.854, 1.72, 9.362], [5.696, 10.062, 8.448], [9.309, 6.097, 7.249], [1.32, 4.409, 7.86], [1.84, 5.678, 13.241], [7.725, 10.381, 22.494], [9.561, 8.537, 16.675], [2.471, 2.645, 24.259], [5.976, 4.017, 22.784], [9.427, 6.582, 20.231], [0.811, 9.371, 18.794], [4.227, 6.6, 23.887], [2.444, 3.78, 20.735], [2.475, 4.015, 22.786], [4.111, 4.013, 15.009], [9.474, 9.267, 22.786], [5.536, 0.712, 17.018], [5.978, 5.455, 24.31], [7.95, 2.573, 20.149], [0.572, 7.939, 20.166], [7.724, 7.855, 22.302], [0.727, 6.602, 23.887], [0.722, 7.854, 22.302], [9.475, 7.896, 24.26], [5.994, 9.047, 20.628], [2.663, 10.176, 18.676], [5.977, 10.705, 24.309], [2.458, 5.437, 17.953], [9.702, 1.471, 20.019], [0.752, 3.915, 18.404], [9.552, 3.969, 20.641], [2.472, 7.895, 24.262], [7.997, 3.806, 18.6], [2.474, 9.266, 22.788], [7.727, 6.602, 23.886], [4.22, 7.854, 22.303], [7.515, 8.807, 18.482], [0.725, 1.352, 23.884], [0.725, 10.38, 22.496], [0.699, 2.774, 20.146], [6.031, 6.457, 20.417], [3.923, 3.69, 18.418], [2.551, 7.056, 16.662], [0.721, 2.603, 22.3], [2.524, 4.449, 16.21], [8.299, 9.607, 12.114], [9.53, 5.232, 18.689], [7.668, 7.628, 20.216], [9.475, 10.705, 24.31], [4.218, 2.603, 22.301], [3.75, 0.328, 14.78], [0.727, 5.131, 22.497], [2.476, 10.704, 24.31], [3.583, 2.24, 15.474], [5.972, 2.647, 24.255], [2.53, 8.712, 20.614], [4.396, 7.705, 20.204], [2.478, 5.454, 24.311], [4.226, 1.353, 23.885], [9.472, 2.647, 24.256], [4.225, 5.13, 22.496], [5.973, 7.896, 24.258], [9.475, 4.017, 22.784], [5.981, 0.28, 14.573], [7.726, 1.353, 23.883], [4.224, 10.379, 22.496], [2.667, 0.307, 16.894], [4.304, 8.877, 18.545], [5.974, 9.267, 22.786], [3.998, 2.63, 20.063], [7.721, 2.606, 22.299], [5.915, 3.446, 20.442], [5.888, 10.223, 18.704], [9.476, 5.455, 24.31], [7.325, 0.923, 19.317], [7.726, 5.132, 22.494], [2.076, 1.59, 19.254], [5.371, 3.708, 13.309], [9.302, 10.333, 18.483], [4.08, 1.045, 12.968], [8.798, 7.625, 13.754], [5.902, 4.928, 18.67], [4.491, 6.355, 14.806], [9.186, 1.619, 15.796], [8.141, 7.552, 17.093], [7.678, 1.726, 12.071], [6.132, 0.364, 12.311], [3.956, 6.198, 18.988], [1.726, 2.363, 16.861], [8.028, 10.637, 16.505], [2.93, 4.52, 13.414], [9.411, 6.032, 16.766], [9.37, 9.061, 20.616], [0.978, 6.418, 18.903], [10.366, 7.199, 15.13], [4.396, 0.725, 19.632], [3.806, 2.956, 11.56], [7.432, 2.304, 15.62]]}, "notes_on_the_results": {"known_limit": "Where our DFT code holds a lanthanide's 4f shell in the core, it uses pslibrary's PAW files with an added f projector. That projector was set by agreement with VASP, so a repeat in VASP isn't wholly independent. "}, "run_times": ["melt and quench of 2 cells with the learned potential PET-MAD, 64 runs (165 atoms): 1,990 to 5,839 s each on 4 vCPUs (AMD EPYC, Intel Xeon).", "r²SCAN relaxation in our DFT code, 128 runs (165 atoms): 114 to 1,464 s each on 16 vCPUs (AMD EPYC, Intel Xeon).", "HSE06 single point in our DFT code, 4 runs (165 atoms): 517 to 882 s each on 16 vCPUs (AMD EPYC)."]}